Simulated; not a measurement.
{"formula": "Cu2ZnSnS4", "space_group": "Pmn2_1", "property": "core-level binding energy in X-ray photoemission", "of": {"line": "Cu 2p3/2"}, "method": {"name": "HSE06 without the valence electrons' spin–orbit coupling, with a core electron taken out of one atom in a supercell of 32 atoms, and the valence electrons relaxed (ΔSCF)", "program": "dft", "known_error": "In our tests without moments, this calculation in HSE06 put 15 measured lines of elements past Ti too low by 0.4 to 2.8 eV, so only differences between one element's crystals should be set against measurements."}, "notes": ["The hole leaves the supercell charged. The DFT code adds 0.27 eV for its periodic images, with the electrons' permittivity of 8.3 to 9.3 that it gives in r²SCAN.", "Counted from the valence band's top, an energy tells as much of that top as of the atom's charge, and a spectrum that is counted from the Fermi level would lie higher.", "The energies are the calculation's own, with no measured line to set their scale. In the supercell, the DFT code's search for a lower state of the electrons was off. Satellites, vibrations and surfaces are left out.", "The remaining notes are on the crystal's structure and ground state.", "A real form can lie above another if it is made at high pressure or temperature. DFT can also misrank two forms, as r²SCAN puts rutile above anatase, and hcp Co above bcc.", "r²SCAN puts Cu's and Ag's filled d levels too high, so such a compound's gap is typically 0.6 to 1.1 eV too narrow, and can close."], "caution": "The crystal's structure or ground state is in some doubt; see the notes after the results.", "structure": {"cell": {"a": 7.607, "b": 6.615, "c": 6.304}, "sites": [["Cu", "4b", 0.2508, 0.1683, 0], ["Zn", "2a", 0, 0.3341, 0.4953], ["Sn", "2a", 0, 0.664, 0.9957], ["S", "2a", 0, 0.3177, 0.867], ["S", "2a", 0, 0.671, 0.383], ["S", "4b", 0.2432, 0.1554, 0.3628]], "relaxed_in": "r²SCAN", "starting_structure": "a calculated one from the Materials Project"}, "values": {"binding_energy_from_the_valence_band_top_eV": 929.48, "counted_from": "the valence band's top"}, "ground_state": {"method": "r²SCAN", "program": "dft", "energy_above_hull_meV_per_atom": 10, "magnetic_order": "none"}, "notes_on_the_results": {"notes": ["The same calculation in plain r²SCAN gives 935.47 eV. Part of that difference is the core's own, and alike in all of the element's crystals.", "The remaining notes are on the crystal's structure and ground state.", "Another structure of this formula, a measured one (COD 4328658) in space group I-4, lies 8 meV per atom below the crystal."]}, "run_times": {"this_property": ["HSE06 single point (16 atoms, 32 k-points): 40 s on 16 vCPUs (AMD EPYC).", "r²SCAN DFPT permittivity and Born charges with their ground state (16 atoms, 96 k-points, further k-points of its own for the field's response): 1.8 min on 16 vCPUs (AMD EPYC).", "pydefect, image-charge correction: 2 s on 4 vCPUs (AMD EPYC).", "HSE06 ΔSCF core-level binding energy from a ground state and a spin-polarised core-hole run (32 atoms, 16 k-points): 16 min on 32 vCPUs (Intel Xeon).", "r²SCAN single point (16 atoms, 32 k-points): 13 s on 4 vCPUs (AMD EPYC).", "r²SCAN ΔSCF core-level binding energy from a ground state and a spin-polarised core-hole run (32 atoms, 16 k-points): 86 s on 16 vCPUs (AMD EPYC).", "Together these used 9.8 vCPU-hours."]}}